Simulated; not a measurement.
{"guest": "C", "face": "tetragonal WSi₂(112)", "about": "C in place of W, from the face inwards. That bears on whether it gathers at the face of a growing film of WSi2, or is buried in it. The face was cut from the crystal with a = 3.23, c = 7.86 Å, with Si outermost. Its outer atoms shift off their symmetric places, in patterns that lie within 0.02 eV a cell of one another.", "method": "Plane-wave PAW DFT in VASP 6.6.1, with its usual datasets at 450 eV. rev-vdW-DF2 made the structures, from the proposals of the learned potential PET-MAD. RPBE, BEEF-vdW and r²SCAN+rVV10 are single points on those, with all lengths scaled to each one's own lattice. The face is an ideal one, in a small cell with no other defect, and energies are electronic unless they say otherwise. The slab is W20Si48, 10.4 Å thick with its lowest 20 atoms held, in a cell of 0.83 nm² by 24 Å. Its k-mesh is 3×2 shifted for structures and 4×4 shifted for energies, which are extrapolated from a Gaussian smearing of 0.2 eV, and have a dipole correction. The slab's runs have no spin, and each state was tested for a magnet from one start in rev-vdW-DF2. Against rev-vdW-DF2's, lengths are +0.5% in RPBE, +0.0% in BEEF-vdW, -0.6% in r²SCAN+rVV10. The guest is counted from CH4 less 2 H2, in the gas, and the atom that it replaces from solid W, which needn't be in equilibrium with this compound.", "search": "One W atom was replaced in each of 3 of its planes. At each site, PET-MAD relaxed 32 starts up to 1.5 Å off the site, and DFT the lowest one or two that stayed within 2.4 Å of it and left the other atoms on theirs. Any structure in which whole planes of the film had slid was set aside, even if lower, since these values are for the unfaulted film. The guest may be lower between the atoms, on top of the face, or where a neighbour has filled the site, none of which is sought here, and nor is any barrier.", "known_errors": ["Our check against measurements, mostly quoted ones, had only lone atoms in pure metals, with no halogen and only two on a lattice site. It added the interstitials' zero-point energies. For the deepest H's energy against the enthalpy of solution in the bulk, in 14 cases (H), rev-vdW-DF2 was off by a mean 0.11 eV (24% of their mean size), and by 21% in the changes between them, which met our mark. The first figure is 42% in RPBE, 52% in BEEF-vdW and 23% in r²SCAN+rVV10. For the face's state against the deepest, beside the enthalpy of segregation, in 15 cases (C, S, Si and H), rev-vdW-DF2 was off by a mean 0.29 eV (23% of their mean size), and by 56% in the changes between them, which missed our mark. The first figure is 25% in RPBE, 25% in BEEF-vdW and 30% in r²SCAN+rVV10. Those on a lattice site were off by 0.70 eV (50%) and 0.75 eV (79%), against measurements that we had marked beforehand as weak.", "In random samples, the differences between a case's states and tops moved by a mean 0.01 eV (1% of their mean size) and at most 0.10 eV, in 174 cases, with two more k-points each way in rev-vdW-DF2. Lone atoms' formation energies then moved by a mean 0.01 eV (1% of their mean size) and at most 0.14 eV, in 171 cases. The Bader charges' grid wasn't tested.", "Our DFT code, a second code with its own datasets, differed on the energies between states and tops by a mean 0.02 eV (1% of their mean size) and at most 0.14 eV, in 122 cases, and in r²SCAN+rVV10 by a mean 0.02 eV (1% of their mean size) and at most 0.15 eV, in 122 cases. It didn't repeat the formation energies.", "On lattice sites, a larger slab moved those differences in rev-vdW-DF2 by a mean 0.11 eV (13% of their mean size) and at most 0.53 eV, in 18 cases, and the formation energies by a mean 0.09 eV (5% of their mean size) and at most 0.59 eV, in 20 cases.", "Between the atoms, a larger slab moved those differences in rev-vdW-DF2 by a mean 0.08 eV (4% of their mean size) and at most 0.37 eV, in 9 cases, and the formation energies by a mean 0.05 eV (4% of their mean size) and at most 0.20 eV, in 9 cases.", "With three times the starts, on the same potential, 1 of 119 states and 1 of 15 tops were new or over 0.05 eV lower."], "sites": [{"site_under_the_outermost_atoms_Å": 1.2, "the_guest_lies": "beside or over the vacancy, rather than in it", "formation_energy_eV": {"rev-vdW-DF2": 4.53, "RPBE": 4.98, "BEEF-vdW": 4.71, "r²SCAN+rVV10": 5.07, "range": "0.54 eV, 11% of their mean size", "signs": "agree"}, "energy_over_that_at_5.1_Å_eV": {"rev-vdW-DF2": -1.67, "RPBE": -1.63, "BEEF-vdW": -1.83, "r²SCAN+rVV10": -1.79, "range": "0.20 eV, 12% of their mean size", "signs": "agree"}, "in_rev-vdW-DF2": {"move_off_the_site_Å": 1.28, "height_over_the_clean_face's_outermost_atoms_Å": -0.97, "nearest_neighbours_Å": {"Si": [1.85, 1.93, 1.94, 1.96]}, "bader_charge_e": -2.45, "largest_move_of_a_film_atom_Å": 1.47, "it_and_its_neighbours_Å": "C 0.00 0.00 -0.97; Si 0.40 -1.81 -0.98; Si -0.38 1.24 0.47; Si -0.52 1.21 -2.40; Si 1.81 0.14 -1.70"}}, {"site_under_the_outermost_atoms_Å": 3.1, "the_guest_lies": "beside or over the vacancy, rather than in it", "formation_energy_eV": {"rev-vdW-DF2": 5.3, "RPBE": 5.71, "BEEF-vdW": 5.55, "r²SCAN+rVV10": 5.85, "range": "0.55 eV, 10% of their mean size", "signs": "agree"}, "energy_over_that_at_5.1_Å_eV": {"rev-vdW-DF2": -0.91, "RPBE": -0.9, "BEEF-vdW": -0.98, "r²SCAN+rVV10": -1.01, "range": "0.11 eV, 12% of their mean size", "signs": "agree"}, "in_rev-vdW-DF2": {"move_off_the_site_Å": 1.25, "height_over_the_clean_face's_outermost_atoms_Å": -2.98, "nearest_neighbours_Å": {"Si": [1.84, 1.91, 1.97, 2.08], "W": [2.34]}, "bader_charge_e": -2.35, "largest_move_of_a_film_atom_Å": 1.24, "it_and_its_neighbours_Å": "C 0.00 0.00 -2.98; Si -0.81 -1.09 -1.73; Si 1.68 0.04 -3.89; Si -0.59 1.28 -4.34; Si -0.67 1.36 -1.55; W 1.64 0.08 -1.31"}}, {"site_under_the_outermost_atoms_Å": 5.1, "the_guest_lies": "beside or over the vacancy, rather than in it", "formation_energy_eV": {"rev-vdW-DF2": 6.21, "RPBE": 6.61, "BEEF-vdW": 6.53, "r²SCAN+rVV10": 6.86, "range": "0.65 eV, 10% of their mean size", "signs": "agree"}, "in_rev-vdW-DF2": {"move_off_the_site_Å": 1.21, "height_over_the_clean_face's_outermost_atoms_Å": -4.99, "nearest_neighbours_Å": {"Si": [1.85, 1.93, 1.96, 1.98]}, "bader_charge_e": -2.41, "largest_move_of_a_film_atom_Å": 1.12, "it_and_its_neighbours_Å": "C 0.00 0.00 -4.99; Si 0.63 -1.09 -3.63; Si -1.73 0.02 -5.83; Si 0.62 1.36 -3.73; Si 0.51 1.28 -6.41"}}], "doubts": ["Some of these results are doubtful; see the notes after them."], "notes_on_the_results": {"doubts": ["The state at 1.2 Å has one of the film's atoms 1.5 Å off its site, so its energy includes that rearrangement.", "The state at 1.2 Å isn't the lowest that was found. A structure with one of the film's atoms moved by over 1.5 Å lies 0.58 eV lower, in rev-vdW-DF2 on the structures' mesh, and such structures weren't sought for themselves.", "The state at 3.1 Å has one of the film's atoms 1.2 Å off its site, so its energy includes that rearrangement.", "The state at 3.1 Å isn't the lowest that was found. A structure with one of the film's atoms moved by over 1.5 Å lies 0.55 eV lower, in rev-vdW-DF2 on the structures' mesh, and such structures weren't sought for themselves.", "The state at 5.1 Å isn't the lowest that was found. A structure with one of the film's atoms moved by over 1.5 Å lies 0.53 eV lower, in rev-vdW-DF2 on the structures' mesh, and such structures weren't sought for themselves."]}, "run_times": ["rev-vdW-DF2 single points on a crystal at several volumes in VASP, 2 runs (1 to 3 atoms): 327 to 403 s each on 16 vCPUs (AMD EPYC, Intel Xeon).", "RPBE single points on a crystal at several volumes in VASP, 2 runs (1 to 3 atoms): 21 to 76 s each on 16 vCPUs (AMD EPYC, Intel Xeon).", "BEEF-vdW single points on a crystal at several volumes in VASP, 2 runs (1 to 3 atoms): 228 to 552 s each on 16 vCPUs (AMD EPYC, Intel Xeon).", "r²SCAN+rVV10 single points on a crystal at several volumes in VASP, 2 runs (1 to 3 atoms): 94 to 250 s each on 16 vCPUs (AMD EPYC).", "a search with the learned potential PET-MAD, 4 runs (68 atoms): 71 to 108 s each on 16 vCPUs (AMD EPYC, Intel Xeon).", "rev-vdW-DF2 relaxation of a slab in VASP, with the learned potential PET-MAD choosing the steps, 11 runs (68 atoms): 431 to 875 s each on 16 vCPUs (AMD EPYC, Intel Xeon).", "rev-vdW-DF2 single point on a slab in VASP, with Bader's charges by critic2, 5 runs (68 atoms): 490 to 683 s each on 16 vCPUs (AMD EPYC, Intel Xeon).", "RPBE, BEEF-vdW and r²SCAN+rVV10 single points on a slab in VASP, 4 runs (68 atoms): 1,945 to 3,207 s each on 16 vCPUs (AMD EPYC, Intel Xeon).", "rev-vdW-DF2 test for spin in VASP, 4 runs (68 atoms): 592 to 1,090 s each on 16 vCPUs (AMD EPYC, Intel Xeon).", "rev-vdW-DF2 relaxation of a molecule, and its single points in four functionals, in VASP, 2 runs (2 to 5 atoms): 132 to 153 s each on 16 vCPUs (AMD EPYC)."]}